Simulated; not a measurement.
{"formula": "Ca3Mn2Cu2As4", "space_group": "P-3m1", "property": "band gap and magnetic moments under pressure", "method": {"name": "r²SCAN, from cells of slightly less and more volume with the shape and atoms relaxed, at 0 K", "program": "dft", "known_error": "In our tests of r²SCAN on nine mostly stiff crystals without moments, the gap's dE/d ln V was on average 1.0 eV from the measured one and its dE/dP 7 meV per GPa, though a soft crystal's error per GPa can be many times that, and those tests say nothing of a magnet's slopes."}, "notes": ["The remaining notes are on the crystal's structure and ground state.", "A non-collinear magnetic order, of which none was calculated, may be lower.", "r²SCAN can choose the wrong magnetic order, or give one to a crystal that really has none."], "caution": "The crystal's structure or ground state is in some doubt; see the notes after the results.", "values": {"gap_slope_with_pressure_meV_per_GPa": null, "gap_slope_with_log_volume_eV": null, "least_direct_gap_slope_with_log_volume_eV": null, "log_moment_slope_with_log_volume": 0.27, "hydrostatic_bulk_modulus_GPa": 63.8}, "structure": {"cell": {"a": 4.181, "c": 14.942}, "sites": [["Ca", "1a", 0, 0, 0], ["Ca", "2c", 0, 0, 0.2652], ["Mn", "2d", "1/3", "2/3", 0.4447], ["Cu", "2d", "1/3", "2/3", 0.8662], ["As", "2d", "1/3", "2/3", 0.1324], ["As", "2d", "1/3", "2/3", 0.6134]], "relaxed_in": "r²SCAN", "starting_structure": "a calculated one from the Alexandria database"}, "ground_state": {"method": "r²SCAN", "program": "dft", "energy_above_hull_meV_per_atom": 1, "band_gap_eV": 0.06, "magnetic_order": "antiferromagnetic"}, "notes_on_the_results": {"notes": ["With 1% less and more volume (steps of 0.01 in ln V), and the shape and atoms relaxed, in the same magnetic order, the pressure changes by +0.65 and −0.63 GPa, which is a bulk modulus of 63.8 GPa. Each 1% of volume changes a by 0.27% and c by 0.46%.", "The r²SCAN gap falls under 0.05 eV, which counts as none, when squeezed, so no slope is given. From the squeezed cell to the stretched one, the conduction bands begin 0.036, 0.057 and 0.079 eV above the top of the valence bands.", "The integral of the spin density's size, which is 0.83 μB per atom, changes by −0.27% when squeezed and by +0.27% when stretched, so d ln m/d ln V is 0.27.", "The remaining notes are on the crystal's structure and ground state.", "Calculated moments can open a gap as narrow as this crystal's in one that is really a metal, as r²SCAN's do in TaSe₂, though a real gap may also be wider."]}, "run_times": {"this_property": ["r²SCAN relaxation in a fixed cell, 5 runs (11 atoms, 576 k-points, spin-polarised): from 17 s (1 step) to 73 s (4 steps) on 16 vCPUs, summing to 4.2 min.", "r²SCAN single point with band energies, 2 runs (11 atoms, 576 k-points, bands at 146 k-points, spin-polarised): 59 to 78 s each on 16 vCPUs (Intel Xeon).", "Together these used 1.7 vCPU-hours."]}}